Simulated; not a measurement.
{"formula": "LaPd3", "space_group": "Pm-3m", "property": "relaxed structure and ground state", "method": {"name": "PBE0", "program": "dft", "in_general": "The crystal is relaxed with density functional theory in a plane-wave PAW code, using PBE0, a hybrid functional with a quarter of exact exchange, with spin. DFT starts from a learned potential's guess (PET-MAD or PET-OMat) where that lies near the starting structure, and from the starting structure too where the guess goes far. A few collinear magnetic orders are tried wherever a moment survives, and the relaxation keeps the starting symmetry unless such an order lowers it. All this is at 0 K, for perfectly ordered crystals, without zero-point energy, spin–orbit coupling, a Hubbard U or long-range dispersion forces. Here r²SCAN relaxes each crystal first and searches its magnetic orders. PBE0 then relaxes it again on a coarser k-mesh, and its energy is corrected to the usual mesh by the change that r²SCAN shows between the two. In HSE06, where we tested it, that leaves an error of about 2 meV per atom in an insulator, and up to 20 in a metal. Where both functionals give a crystal no moments and a gap of over 0.15 eV, and r²SCAN shows that the coarser mesh displaces its structure, that is corrected in the same way."}, "notes": ["PBE0 began from r²SCAN's result, and ran on a coarser k-mesh. Its energy is corrected to the usual mesh by the change that r²SCAN shows between the two, which in a metal leaves it uncertain by 5 to 20 meV per atom."], "structure": {"cell": {"a": 4.203}, "sites": [["La", "1a", 0, 0, 0], ["Pd", "3c", 0, 0.5, 0.5]], "relaxed_in": "PBE0", "starting_structure": "a measured one from the Crystallography Open Database", "before_relaxation": {"space_group": "Pm-3m", "cell": {"a": 4.228}, "sites": [["La", "1a", 0, 0, 0], ["Pd", "3c", 0, 0.5, 0.5]]}}, "values": {"volume_Å3_per_atom": 18.56, "density_g_per_cm3": 10.25, "formation_energy_eV_per_atom": -1.015, "band_gap_eV": 0.0, "magnetic_order": "none"}, "measured": ["Measured at an unlisted temperature: a = 4.228 Å (Croft and Levine, Journal of Applied Physics 53, 2122, 1982; COD 1523422). The relaxed volume is 1.8% smaller."], "notes_on_the_results": {"notes": ["Relaxed LaPd₃: space group Pm-3m, 4 atoms in the primitive cell, 18.56 Å³ per atom, 10.25 g/cm³", "Neighbours: La has 12 Pd at 2.97 Å [cuboctahedron]. Pd has 4 La at 2.97 Å and 8 Pd at 2.97 Å [cuboctahedron].", "Formation energy: −1.015 eV per atom, from double hcp La (space group P6_3/mmc) and fcc Pd (space group Fm-3m, ferromagnetic in the lowest state that our search found in PBE0, unlike the real metal).", "Magnetism: no moments. No lower state with moments came from a search in r²SCAN, or from a start with high spins in PBE0.", "r²SCAN had relaxed the crystal to 18.54 Å³ per atom.", "Band gap (PBE0): none, so it is a metal."]}, "run_times": {"this_calculation": ["r²SCAN single point, 6 runs (4 atoms): from 4 s (500 k-points, light settings) to 6 s (2,916 k-points) on 4 vCPUs (AMD EPYC), summing to 28 s.", "r²SCAN relaxation, 2 runs (4 atoms, 4 steps): 5 s (500 k-points) and 11 s (2,916 k-points) on 4 vCPUs (AMD EPYC).", "PBE0 single point, 3 runs (4 atoms, 500 k-points): from 20 s to 51 s (spin-polarised) on 16 vCPUs (AMD EPYC), summing to 1.9 min.", "PBE0 relaxation (4 atoms, 500 k-points, 4 steps): 2.2 min on 16 vCPUs (Intel Xeon).", "Together these used 69 vCPU-minutes."]}}